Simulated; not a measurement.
{"material": "P4/mmm NbIr(101) on P6₃/mmc C(0001)", "family": "joints between two conductors", "design": {"substrate": "C P6_3/mmc", "film": "NbIr", "fit": 1}, "method": "One abrupt interface between two stoichiometric slabs in vacuum, at 0 K, with the film strained to the substrate. Indices are on the axes of each space group's standard setting. Each crystal was relaxed beforehand in r²SCAN+rVV10 in VASP. The learned potential PET-MAD ranked its faces and endings, and with D3 chose the arrangement, and but for magnetic metals and some other magnets set the film's thinning and inner displacements and each slab's far face, which DFT holds as they are. r²SCAN+rVV10 in our DFT code (PAW, 480 eV, dipole correction) relaxed up to 6 Å on each side of the interface, and the same atoms of each slab alone, for up to three pairs of endings. The values are those of the pair with the highest work of separation less the cost of its two cuts, which is the potential's less what the bare slabs gain in DFT.", "check_against_measurements": {"summary": "The works were compared with published values for 30 pairs. The 6 pairs of solid elements, whose values rest on estimated surface energies, were 0.27 J/m² off (root mean square), but the 24 of a metal on a carbide, nitride or boride, mostly measured as liquid drops and then raised by 28% (the median by which the solid metals' calculated surface energies exceed their liquids' measured surface tensions), were 1.3 J/m² too high on average, and their differences hardly beat predicting none (1.15 against 1.26 J/m²). The work functions of 41 faces, nearly all of elements, were 0.31 eV off, and 0.11 eV too low on average. Works between other compounds, and the distance, are unchecked. About a fifth of the library was added after this comparison: most of its magnets, ordered alloys and semimetals, every crystal of over 24 atoms, and those with Pr, Nd or a noble gas.", "properties": {"work of separation": {"bar": "missed, with an error in a change of 1.18 J/m², against a bar of 0.45 and 1.44 for predicting no change", "least_change_taken_as_resolved": "1.45 J/m²"}, "contact potential": {"bar": "missed, with an error in a change of 0.41 eV, against a bar of 0.30 and 0.82 for predicting no change", "least_change_taken_as_resolved": "0.45 eV"}}}, "warnings": ["Nothing tests how far the two crystals would react in time, or whether this interface could be grown. Other faces, endings or oxygen contents can give very different values."], "caution": "Some of these results are doubtful; see the notes after them.", "substrate": {"formula": "C", "space_group": "P6_3/mmc", "lattice_lengths_A": [2.456, 2.456, 6.64], "face": "(0001)", "cells_in_the_ending": 1, "outer_planes_before_relaxing": "C₂, C₂ at 3.3 Å", "bare_work_function_eV": 4.28}, "film": {"formula": "NbIr", "space_group": "P4/mmm", "lattice_lengths_A": [2.853, 2.853, 3.857], "face": "(101)", "cells_in_the_ending": 1, "outer_planes_before_relaxing": "NbIr, NbIr at 2.3 Å", "on_the_relaxed_bare_face": "each element's outermost atom lies at a depth of 0.0 Å for Nb and 0.2 Å for Ir", "note": "The lattice lengths are the unstrained crystal's, and the bare levels the strained film's.", "bare_work_function_eV": 4.41}, "fit": "3 cells of NbIr(101) on 8 of C(0001), with [10-1] along [11-20], in 41.8 Å² and 100 atoms; the film is strained by +2.4% and −0.6% in the plane and −0.8% along its normal", "values": {"work_of_separation_J_per_m2": 0.82, "shortest_distance_across_A": 2.35, "contact_potential_eV": 0.13}, "standard_errors": {"contact_potential_eV": 0.23}, "definitions": {"work_of_separation_J_per_m2": "The energy to part the interface into two relaxed slabs, with the film still strained.", "shortest_distance_across_A": "The shortest distance between an atom of the substrate and one of the film.", "contact_potential_eV": "The film's work function less the substrate's, on the bare faces that join.", "standard_errors": "Rough allowances for tied endings, a field in a slab, charge in r²SCAN's bands or a semimetal's gap on the k-mesh. They aren't statistical, and leave out the method's own error."}, "search": ["the learned potential PET-MAD, with D3's dispersion, relaxed 32 placings, and has a work of separation of 0.59 J/m² for this one", "C ends, before relaxing and in one cell of its face, in C₂, C₂ at 3.3 Å", "NbIr ends, before relaxing and in one cell of its face, in NbIr, NbIr at 2.3 Å", "NbIr's (101) is (111) on the fcc-like axes that are often used for it"], "other_endings": [], "bonding": "shortest distance across 2.35 Å (Ir–C, the film's atom first); contacts within 1.17 times their covalent radii and 0.7 Å of both atoms' shortest: Ir–C 4.8 per nm² at 2.35–2.37 Å, Nb–C 33.5 per nm² at 2.39–2.80 Å", "structure": {"cell_A": [[4.912, 0.0, 0.0], [0.0, 8.508, 0.0], [0.0, 0.0, 38.4]], "symbols": "C C C C C C C C C C C C C C C C C C C C C C C C C C C C C C C C C C C C C C C C C C C C C C C C C C C C C C C C C C C C C C C C Nb Ir Nb Ir Nb Ir Nb Ir Nb Ir Nb Ir Nb Ir Nb Ir Nb Ir Nb Ir Nb Ir Nb Ir Nb Ir Nb Ir Nb Ir Nb Ir Nb Ir Nb Ir", "substrate_atoms": 64, "positions_from_the_learned_potential_A": [[4.89, 8.5, 7.07], [4.89, 1.41, 7.07], [4.91, 8.51, 10.58], [1.22, 0.71, 10.58], [0.1, 8.5, 14.06], [0.1, 1.41, 14.06], [0.18, 8.46, 17.46], [1.42, 0.66, 17.38], [2.44, 8.5, 7.07], [2.44, 1.41, 7.07], [2.45, 8.51, 10.58], [3.68, 0.71, 10.58], [2.56, 8.5, 14.05], [2.56, 1.41, 14.06], [2.63, 8.45, 17.39], [3.86, 0.65, 17.45], [1.21, 2.12, 7.07], [1.21, 3.54, 7.07], [1.22, 2.12, 10.58], [2.45, 2.83, 10.58], [1.33, 2.12, 14.06], [1.33, 3.53, 14.06], [1.42, 2.07, 17.37], [2.63, 2.78, 17.39], [4.89, 4.25, 7.07], [4.89, 5.67, 7.07], [4.91, 4.25, 10.58], [1.22, 4.96, 10.58], [0.1, 4.24, 14.06], [0.1, 5.66, 14.06], [0.17, 4.2, 17.5], [1.41, 4.91, 17.43], [3.66, 2.12, 7.07], [3.66, 3.54, 7.07], [3.68, 2.12, 10.58], [4.91, 2.83, 10.58], [3.79, 2.12, 14.06], [3.79, 3.53, 14.06], [3.86, 2.08, 17.45], [0.19, 2.77, 17.46], [2.44, 4.25, 7.07], [2.44, 5.67, 7.07], [2.45, 4.25, 10.58], [3.68, 4.96, 10.58], [2.56, 4.24, 14.06], [2.56, 5.66, 14.06], [2.62, 4.19, 17.45], [3.85, 4.91, 17.45], [1.21, 6.38, 7.07], [1.21, 7.79, 7.07], [1.22, 6.38, 10.58], [2.45, 7.09, 10.58], [1.33, 6.37, 14.06], [1.33, 7.79, 14.06], [1.41, 6.32, 17.43], [2.62, 7.04, 17.45], [3.66, 6.38, 7.07], [3.66, 7.79, 7.07], [3.68, 6.38, 10.58], [4.91, 7.09, 10.58], [3.79, 6.37, 14.06], [3.79, 7.79, 14.06], [3.85, 6.32, 17.45], [0.17, 7.03, 17.5], [4.59, 8.43, 31.33], [2.12, 1.33, 31.21], [2.33, 8.43, 28.97], [4.83, 1.34, 29.1], [4.1, 8.43, 26.73], [1.64, 1.34, 26.73], [0.92, 8.43, 24.46], [3.38, 1.34, 24.46], [2.71, 8.43, 22.18], [0.19, 1.34, 22.12], [4.6, 8.43, 19.86], [2.1, 1.34, 20.08], [4.59, 2.76, 31.33], [2.12, 4.17, 31.21], [2.33, 2.75, 28.97], [4.83, 4.17, 29.1], [4.1, 2.76, 26.73], [1.64, 4.18, 26.73], [0.92, 2.76, 24.46], [3.38, 4.18, 24.46], [2.71, 2.76, 22.18], [0.22, 4.18, 22.1], [4.6, 2.76, 19.86], [2.14, 4.18, 20.05], [4.59, 5.6, 31.33], [2.12, 7.0, 31.21], [2.33, 5.59, 28.97], [4.83, 7.01, 29.1], [4.1, 5.59, 26.73], [1.64, 7.01, 26.73], [0.92, 5.59, 24.46], [3.38, 7.01, 24.46], [2.76, 5.6, 22.16], [0.22, 7.0, 22.1], [4.61, 5.59, 19.7], [2.14, 7.0, 20.05]], "relaxed_positions_A": [[4.89, 8.5, 7.07], [4.89, 1.41, 7.07], [4.91, 8.51, 10.58], [1.22, 0.71, 10.58], [0.0, 8.54, 13.94], [0.01, 1.45, 13.95], [-0.03, 8.46, 17.25], [1.21, 0.64, 17.28], [2.44, 8.5, 7.07], [2.44, 1.41, 7.07], [2.45, 8.51, 10.58], [3.68, 0.71, 10.58], [2.46, 8.53, 13.95], [2.46, 1.44, 13.95], [2.43, 8.44, 17.3], [3.65, 0.64, 17.3], [1.21, 2.12, 7.07], [1.21, 3.54, 7.07], [1.22, 2.12, 10.58], [2.45, 2.83, 10.58], [1.23, 2.16, 13.95], [1.23, 3.57, 13.95], [1.21, 2.07, 17.29], [2.43, 2.78, 17.31], [4.89, 4.25, 7.07], [4.89, 5.67, 7.07], [4.91, 4.25, 10.58], [1.22, 4.96, 10.58], [0.0, 4.29, 13.95], [0.01, 5.7, 13.94], [-0.02, 4.2, 17.26], [1.21, 4.91, 17.26], [3.66, 2.12, 7.07], [3.66, 3.54, 7.07], [3.68, 2.12, 10.58], [4.91, 2.83, 10.58], [3.69, 2.15, 13.95], [3.69, 3.57, 13.95], [3.66, 2.07, 17.31], [-0.02, 2.77, 17.26], [2.44, 4.25, 7.07], [2.44, 5.67, 7.07], [2.45, 4.25, 10.58], [3.68, 4.96, 10.58], [2.46, 4.28, 13.95], [2.46, 5.7, 13.95], [2.44, 4.2, 17.41], [3.67, 4.91, 17.25], [1.21, 6.38, 7.07], [1.21, 7.79, 7.07], [1.22, 6.38, 10.58], [2.45, 7.09, 10.58], [1.23, 6.41, 13.94], [1.23, 7.83, 13.94], [1.2, 6.32, 17.25], [2.44, 7.02, 17.39], [3.66, 6.38, 7.07], [3.66, 7.79, 7.07], [3.68, 6.38, 10.58], [4.91, 7.09, 10.58], [3.69, 6.41, 13.94], [3.69, 7.82, 13.94], [3.67, 6.31, 17.24], [-0.02, 7.03, 17.25], [4.99, 8.46, 31.06], [2.53, 1.36, 30.94], [2.73, 8.45, 28.7], [5.24, 1.37, 28.83], [4.51, 8.46, 26.46], [2.05, 1.37, 26.46], [1.33, 8.46, 24.19], [3.79, 1.37, 24.19], [3.05, 8.46, 21.95], [0.53, 1.37, 21.9], [4.81, 8.46, 19.65], [2.32, 1.37, 19.85], [4.99, 2.79, 31.06], [2.53, 4.2, 30.94], [2.73, 2.78, 28.7], [5.24, 4.2, 28.83], [4.51, 2.79, 26.46], [2.05, 4.2, 26.46], [1.33, 2.79, 24.19], [3.79, 4.2, 24.19], [3.05, 2.79, 21.95], [0.54, 4.21, 21.84], [4.81, 2.78, 19.66], [2.31, 4.2, 19.76], [4.99, 5.62, 31.06], [2.53, 7.03, 30.94], [2.73, 5.62, 28.7], [5.24, 7.04, 28.83], [4.51, 5.62, 26.46], [2.05, 7.04, 26.46], [1.33, 5.62, 24.19], [3.79, 7.04, 24.19], [3.1, 5.62, 21.85], [0.54, 7.03, 21.83], [4.82, 5.62, 19.28], [2.32, 7.05, 19.75]], "largest_force_eV_per_A": 0.219}, "notes_on_the_results": {"warnings": ["C has few states at its Fermi level, which its faces, strain or doping can therefore move, and it's calculated without spin–orbit coupling. On this k-mesh its slab shows a gap of 0.45 eV, within which that level is unsure, and the standard errors allow half of it."]}, "run_times": ["structure search with the learned potential PET-MAD and D3 (100 atoms): 300 s on 16 vCPUs (AMD EPYC).", "r²SCAN+rVV10 relaxation of a slab in our DFT code, 3 runs (36 to 100 atoms): 25 to 415 s each on 16 vCPUs (AMD EPYC).", "r²SCAN+rVV10 single point of a slab in our DFT code (100 atoms): 209 s on 60 vCPUs (Intel Xeon).", "r²SCAN+rVV10 single point of a slab in our DFT code, 2 runs (36 to 64 atoms): 60 to 109 s each on 16 vCPUs (AMD EPYC)."]}